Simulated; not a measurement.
{"formula": "CuZn2InSe4", "space_group": "I-42m", "property": "point defect", "of": {"defect": "Zn on Cu's site"}, "method": {"name": "HSE06 supercell at one k-point, with the atoms held where r²SCAN left them after a search in PBEsol, and corrected for its size", "program": "VASP 6.6.1, with our DFT code for the band gap and the permittivities, and pydefect 0.10.1 for the correction", "known_error": "This sort of defect wasn't checked systematically, but donors' levels deeper than 0.1 eV were 0.3 eV from measured ones on average, and anion vacancies' 0.5 eV."}, "notes": ["Charges from +1 to −1 were calculated, in a supercell of 48 atoms whose images lie 10.7 Å apart. There, at one mean-value k-point, away from Γ, VASP relaxed eight defect structures with PBEsol, and then, with r²SCAN, the best at each charge that the defect held. A relaxation stops, often at its first step in the second functional, once it is predicted to gain under 4 meV more in the first or 8 meV in the second, and that gain is counted. One that runs out of steps may have up to 50 meV left. The size correction (after Kumagai and Oba) uses a static permittivity of 11.0 to 11.2 by axis.", "Only the nearest neighbours are listed, so longer bonds may be left out.", "A shallow level's depth isn't the hybrid's own, since the model takes its mass and permittivity from the study in r²SCAN.", "The remaining notes are on the crystal's structure and ground state.", "r²SCAN puts Cu's and Ag's filled d levels too high, so such a compound's gap is typically 0.6 to 1.1 eV too narrow, and can close."], "caution": "Some of these results are doubtful; see the notes after them.", "values": {"host_band_gap_eV": 1.43, "stable_charges": [1, 0], "transition_levels": [{"charges": "+1/0", "above_valence_band_eV": 1.42, "below_conduction_band_eV": 0.01, "kind": "shallow donor"}]}, "structure": {"cell": {"a": 5.735, "c": 11.497}, "sites": [["Cu", "2a", 0, 0, 0], ["Zn", "4d", 0, 0.5, 0.25], ["In", "2b", 0, 0, 0.5], ["Se", "8i", 0.2356, 0.2356, 0.1284]], "relaxed_in": "r²SCAN", "starting_structure": "a calculated one from the Materials Project"}, "ground_state": {"method": "r²SCAN", "program": "our DFT code", "energy_above_hull_meV_per_atom": 5, "magnetic_order": "none"}, "notes_on_the_results": {"notes": ["VASP then ran HSE06 on two of the defect's structures and on the perfect cell, with the atoms held. Those are the states that were stable in r²SCAN or might become so, and the hybrid hasn't tested any other charge. The valence-band top is the perfect cell's highest level, moved by r²SCAN's step from its k-point to the true top, and the gap of 1.4 eV is HSE06's by our DFT code.", "As the Fermi level rises through the gap, the defect's charge goes from +1 to 0. (+1/0) is shallow: no deeper state of its electron was found, and a hydrogen-like model with a calculated band mass of 0.11 free-electron masses binds it by roughly 0.012 eV. No negative state was found to be stable in the gap.", "Counting from the valence-band top, the study from r²SCAN's energies, in the same gap, has (+1/0) shallow, about 0.012 eV from the conduction-band bottom by a hydrogen-like model.", "At a charge of +1, it has 4 Se at 2.47 Å, where Cu had 4 Se at 2.41 Å.", "In HSE06 some of the charge is in a band at a charge of 0, so that state is left out.", "At a charge of −1 the extra electrons spread widely from each of the search's usual starting structures that settled in PBEsol, whose conduction band lies too low. So three distorted starting structures were relaxed again at a k-point where that band lies 0.23 eV higher. The lowest structure that kept those electrons localised was relaxed in r²SCAN at the usual k-point, and kept them there too.", "These further numbers aren't settled. A state at a charge of 0 isn't counted, since some of the charge is in a band. If it is counted, then by HSE06's own states, at +1 and 0, (+1/0) lies 0.94 eV inside the conduction band. The energy of so spread an electron depends on the cell. At its one k-point, the perfect crystal's lowest empty level lies 1.29 eV above the conduction-band bottom, and the electron gains up to 0.12 eV by exchange with itself."]}, "run_times": {"this_property": ["Our DFT code, r²SCAN single point (8 atoms, 75 k-points): 10 s on 4 vCPUs (AMD EPYC).", "Our DFT code, HSE06 single point (8 atoms, 75 k-points): 33 s on 16 vCPUs (AMD EPYC).", "Our DFT code, r²SCAN single point with band energies (8 atoms, 5×5×5 k-mesh, bands at 4 k-points): 12 s on 4 vCPUs (AMD EPYC).", "Our DFT code, r²SCAN DFPT Γ-point phonons, permittivity and Born charges with their ground state (8 atoms, 200 k-points, further k-points of its own for the field's response): 70 s on 16 vCPUs (AMD EPYC).", "pydefect, finite-size charge corrections, 11 runs: 2 to 3 s each on 4 vCPUs, summing to 25 s.", "Its runs, timed or not, include those on the perfect crystal, and the semilocal search for the defect's structures."]}}